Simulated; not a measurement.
{"material": "amorphous Al₀.₇Ta₀.₃O₁.₈ on Si", "family": "amorphous insulators on silicon, germanium and other cubic channels", "design": {"channel": "Si", "host": "Al", "guest": "Ta", "share": 0.3, "nitrogen": 0}, "what": "one cell of amorphous Al₀.₇Ta₀.₃O₁.₈", "formula": "Al28Ta12O72", "method": "Quenched from the melt with the learned potential PET-MAD, which also gave the vibrations, and relaxed with its cell in r²SCAN (our DFT code). The gap with vibrations is from one snapshot, so its difference from the gap at rest is noisy. A gap is at Γ. It passes over one filled level for every 20 anions, and up to as many empty ones that are spread over fewer than ten atoms. The number of empty levels that are passed over is 4 in r²SCAN, 4 in HSE06, and in dielectric-dependent PBE0 4 at rest and 3 in the snapshot. So those four gaps may not all end on the same level. With 3 empty levels passed over in each, and the same filled ones, the gaps would be 4.23, 5.42, 6.97 and 6.59 eV. Our DFT code is version 0.2.0, and VASP is version 6.6.1, in our patched build r10. PET-MAD gives forces in two ways, as the gradient of its energy and by a quicker direct prediction, which needn't agree with it. This cell was quenched with the gradient, and the glasses in the method's own check against measurements with the direct forces. The optical permittivity is from r²SCAN in VASP.", "check_against_measurements": {"summary": "This method failed its check, against internal photoemission from one group on 12 channels and photoemission from seven groups on silicon. Between channels, a change in the insulator's conduction edge over the channel's valence edge was 0.68 eV off (root mean square), where 0.5 was allowed and predicting no change gives 0.70. A change of insulator was 0.69 eV off for electrons, against 0.64, and 0.87 for holes, against 0.92. Without silica, both were about twice as far off as predicting no change. Against internal photoemission, the conduction edges of insulators other than silica lay 0.5 eV too low on silicon, on average, and 0.5 eV too high on germanium. Barriers for holes were 0.7 eV too high on average, and Al₂O₃'s and HfO₂'s on silicon 0.9 to 2.3 eV too high. Nine of the alloy channels weren't compared, SiGe among them. The channel's gap, which the barrier for electrons subtracts, is unchecked, as are the density, the permittivity and the bonds.", "properties": {}}, "caveats": ["By our own rule, a cell is partly crystallised if its cations' strongest Bragg peak is over half a perfect crystal's. Glassy ones have 0.15 to 0.4 of it, and some lie between.", "The hybrid's gaps of these glasses can miss those of real films by about 2 eV either way. Silica's is 9.9 eV against a measured 8.9 (Afanas'ev and Stesmans, 2000)."], "quench_ps": 13.8, "partly_crystallised": false, "density_g_cm3": 4.447, "optical_permittivity_zz": 3.053, "gap_ev": {"r2scan": 4.281, "hse06": 5.475, "dielectric_dependent_pbe0": 7.021, "dielectric_dependent_pbe0_with_vibrations": 6.593}, "cations": {"Al": {"anions_around": 4.357, "median_bond_angstrom": 1.791}, "Ta": {"anions_around": 5.667, "median_bond_angstrom": 1.971}}, "largest_force_left_ev_angstrom": 0.018, "structure_from_learned_potential": {"lattice_angstrom": [[11.52, 0.0, 0.0], [0.0, 11.52, 0.0], [0.0, 0.0, 11.52]], "sites_fractional": [["O", 0.7378, 0.6888, 0.7713], ["O", 0.7468, 0.3727, 0.7791], ["O", 0.5014, 0.1466, 0.4502], ["Al", 0.8014, 0.6608, 0.2812], ["Al", 0.3214, 0.834, 0.0346], ["O", 0.5416, 0.5124, 0.8296], ["O", 0.1406, 0.5687, 0.239], ["Al", 0.2513, 0.2957, 0.9705], ["Al", 0.2879, 0.9019, 0.5926], ["O", 0.9348, 0.0368, 0.614], ["Al", 0.1327, 0.3098, 0.7294], ["O", 0.3755, 0.4973, 0.2353], ["O", 0.1925, 0.9077, 0.9933], ["Al", 0.5061, 0.273, 0.3657], ["Al", 0.9589, 0.3724, 0.5624], ["Al", 0.6749, 0.9375, 0.2579], ["Ta", 0.042, 0.8247, 0.9621], ["O", 0.3253, 0.6182, 0.8587], ["Al", 0.4968, 0.6347, 0.6098], ["O", 0.6264, 0.5374, 0.6067], ["O", 0.3615, 0.1031, 0.2494], ["O", 0.9779, 0.3544, 0.7147], ["Ta", 0.8088, 0.4435, 0.0679], ["Al", 0.0949, 0.7239, 0.2429], ["O", 0.3262, 0.9041, 0.4327], ["O", 0.7961, 0.9219, 0.7564], ["O", 0.342, 0.3031, 0.3683], ["Al", 0.6708, 0.8258, 0.7205], ["O", 0.5089, 0.419, 0.4356], ["O", 0.5862, 0.8949, 0.1442], ["O", 0.5147, 0.5303, 0.0604], ["O", 0.8732, 0.1702, 0.2233], ["O", 0.6732, 0.3005, 0.3617], ["O", 0.4993, 0.2817, 0.2039], ["O", 0.4292, 0.8714, 0.9358], ["Ta", 0.5574, 0.014, 0.5217], ["Al", 0.3565, 0.6485, 0.2039], ["O", 0.8049, 0.3848, 0.5495], ["O", 0.1739, 0.3596, 0.8624], ["O", 0.3363, 0.9015, 0.1719], ["O", 0.1977, 0.1083, 0.3982], ["Al", 0.2451, 0.4939, 0.5967], ["O", 0.2121, 0.1516, 0.9638], ["O", 0.7412, 0.6012, 0.1482], ["O", 0.7664, 0.5502, 0.9319], ["O", 0.8857, 0.1442, 0.8263], ["Ta", 0.5831, 0.9454, 0.9893], ["Al", 0.5959, 0.6541, 0.1086], ["O", 0.2466, 0.7507, 0.5731], ["O", 0.7057, 0.7731, 0.3169], ["Ta", 0.0284, 0.4822, 0.3063], ["O", 0.0063, 0.2458, 0.4989], ["O", 0.5057, 0.6926, 0.2319], ["O", 0.5665, 0.9218, 0.3784], ["O", 0.9986, 0.9891, 0.0669], ["Al", 0.7897, 0.9927, 0.6216], ["Al", 0.8786, 0.2992, 0.8205], ["O", 0.0599, 0.7373, 0.094], ["Al", 0.7293, 0.2225, 0.2353], ["O", 0.6366, 0.0982, 0.2369], ["O", 0.1068, 0.7338, 0.845], ["Ta", 0.6854, 0.5193, 0.7738], ["O", 0.5274, 0.7501, 0.7029], ["O", 0.2653, 0.7236, 0.3046], ["O", 0.0045, 0.9625, 0.8524], ["O", 0.2749, 0.5424, 0.4514], ["O", 0.736, 0.002, 0.9807], ["O", 0.1609, 0.9791, 0.586], ["O", 0.9535, 0.6606, 0.2975], ["O", 0.5882, 0.9246, 0.8128], ["Al", 0.3681, 0.4522, 0.379], ["Al", 0.5587, 0.7643, 0.3576], ["Al", 0.4485, 0.8681, 0.7776], ["Ta", 0.683, 0.4375, 0.465], ["O", 0.7442, 0.5505, 0.3773], ["O", 0.3007, 0.8473, 0.7458], ["Al", 0.1439, 0.0477, 0.0391], ["Ta", 0.2277, 0.2271, 0.2712], ["O", 0.1426, 0.0919, 0.1915], ["Al", 0.4251, 0.3975, 0.1246], ["O", 0.6848, 0.0967, 0.581], ["Al", 0.424, 0.5293, 0.9305], ["O", 0.8255, 0.9386, 0.2332], ["O", 0.982, 0.0316, 0.3919], ["O", 0.4707, 0.6938, 0.4651], ["Al", 0.004, 0.0729, 0.7501], ["Ta", 0.0709, 0.0978, 0.5153], ["O", 0.107, 0.8807, 0.2747], ["Al", 0.4934, 0.1259, 0.1711], ["O", 0.6333, 0.7466, 0.9899], ["O", 0.1085, 0.1617, 0.6951], ["O", 0.8935, 0.36, 0.9612], ["O", 0.1422, 0.5733, 0.6752], ["O", 0.9128, 0.4488, 0.1922], ["O", 0.6841, 0.8823, 0.5751], ["O", 0.7142, 0.3294, 0.1229], ["Ta", 0.2333, 0.6852, 0.7465], ["O", 0.21, 0.3529, 0.608], ["O", 0.2743, 0.3026, 0.132], ["O", 0.005, 0.4833, 0.4661], ["Al", 0.8498, 0.9883, 0.8845], ["Al", 0.7641, 0.707, 0.9256], ["Al", 0.3082, 0.6984, 0.4479], ["O", 0.5065, 0.0845, 0.0272], ["O", 0.8758, 0.8036, 0.9487], ["O", 0.4398, 0.9633, 0.6276], ["Ta", 0.9542, 0.0299, 0.2301], ["O", 0.1052, 0.3338, 0.2967], ["O", 0.3695, 0.5688, 0.6496], ["O", 0.3264, 0.6876, 0.0657], ["O", 0.3807, 0.388, 0.9748], ["Ta", 0.2557, 0.9587, 0.2974]]}, "structure_after_r2scan": {"lattice_angstrom": [[11.615, 0.132, 0.106], [0.132, 11.105, 0.006], [0.106, 0.006, 11.81]], "sites_fractional": [["O", 0.7253, 0.6951, 0.7841], ["O", 0.7421, 0.3752, 0.7841], ["O", 0.5053, 0.1517, 0.4504], ["Al", 0.7929, 0.6546, 0.2827], ["Al", 0.3195, 0.8188, 0.0202], ["O", 0.5326, 0.5231, 0.8493], ["O", 0.141, 0.5857, 0.2524], ["Al", 0.2531, 0.2937, 0.9691], ["Al", 0.2911, 0.9113, 0.595], ["O", 0.9318, 0.0316, 0.609], ["Al", 0.1326, 0.3104, 0.7259], ["O", 0.3743, 0.4929, 0.2382], ["O", 0.1898, 0.892, 0.9833], ["Al", 0.5153, 0.2739, 0.359], ["Al", 0.9563, 0.3753, 0.5607], ["Al", 0.6797, 0.9381, 0.2558], ["Ta", 0.0348, 0.8249, 0.9547], ["O", 0.3247, 0.6382, 0.8616], ["Al", 0.4922, 0.6356, 0.614], ["O", 0.6193, 0.5342, 0.6189], ["O", 0.3709, 0.0825, 0.2561], ["O", 0.9769, 0.3617, 0.7099], ["Ta", 0.8208, 0.4403, 0.0674], ["Al", 0.0613, 0.7225, 0.2274], ["O", 0.3273, 0.8976, 0.4362], ["O", 0.7881, 0.9254, 0.7515], ["O", 0.3472, 0.2976, 0.3677], ["Al", 0.6632, 0.8319, 0.7221], ["O", 0.5082, 0.4211, 0.4348], ["O", 0.5684, 0.9318, 0.1528], ["O", 0.5203, 0.5194, 0.0704], ["O", 0.8849, 0.1737, 0.2276], ["O", 0.679, 0.3069, 0.3606], ["O", 0.5033, 0.2719, 0.2051], ["O", 0.4293, 0.8694, 0.9332], ["Ta", 0.5584, 0.016, 0.5222], ["Al", 0.3697, 0.648, 0.2056], ["O", 0.8032, 0.3833, 0.5497], ["O", 0.1759, 0.3509, 0.8579], ["O", 0.3251, 0.8936, 0.1511], ["O", 0.1935, 0.094, 0.392], ["Al", 0.248, 0.4984, 0.595], ["O", 0.222, 0.1429, 0.9662], ["O", 0.7432, 0.5916, 0.1545], ["O", 0.7609, 0.5518, 0.94], ["O", 0.8783, 0.1458, 0.8159], ["Ta", 0.5756, 0.9532, 0.9867], ["Al", 0.6016, 0.6423, 0.1141], ["O", 0.2628, 0.7531, 0.5803], ["O", 0.7036, 0.7793, 0.3059], ["Ta", 0.034, 0.4788, 0.3054], ["O", 0.0057, 0.2451, 0.4951], ["O", 0.5148, 0.6911, 0.234], ["O", 0.5686, 0.9241, 0.3818], ["O", 0.0077, 0.9882, 0.0663], ["Al", 0.787, 0.9939, 0.6181], ["Al", 0.8778, 0.3053, 0.8147], ["O", 0.0391, 0.7262, 0.0824], ["Al", 0.7403, 0.2263, 0.2396], ["O", 0.6505, 0.1017, 0.2476], ["O", 0.0998, 0.7313, 0.84], ["Ta", 0.672, 0.5243, 0.7847], ["O", 0.5219, 0.7548, 0.7045], ["O", 0.2954, 0.7399, 0.3039], ["O", 0.997, 0.9621, 0.8476], ["O", 0.2814, 0.5529, 0.4544], ["O", 0.7266, 0.0057, 0.9728], ["O", 0.1551, 0.9721, 0.5827], ["O", 0.9395, 0.6589, 0.294], ["O", 0.58, 0.9363, 0.8122], ["Al", 0.3673, 0.452, 0.3804], ["Al", 0.5613, 0.7636, 0.3595], ["Al", 0.4425, 0.8772, 0.7781], ["Ta", 0.6783, 0.4385, 0.4737], ["O", 0.7324, 0.5603, 0.3894], ["O", 0.2952, 0.8629, 0.7485], ["Al", 0.1551, 0.0382, 0.0429], ["Ta", 0.2429, 0.2145, 0.272], ["O", 0.1543, 0.0778, 0.1919], ["Al", 0.4259, 0.3888, 0.1264], ["O", 0.6847, 0.1027, 0.5752], ["Al", 0.413, 0.5498, 0.9533], ["O", 0.8307, 0.9362, 0.2208], ["O", 0.9781, 0.0203, 0.3884], ["O", 0.4795, 0.6939, 0.4698], ["Al", 0.9979, 0.071, 0.7418], ["Ta", 0.0658, 0.0892, 0.5069], ["O", 0.1043, 0.8678, 0.2688], ["Al", 0.5067, 0.1014, 0.1765], ["O", 0.6337, 0.7563, 0.0108], ["O", 0.1031, 0.1596, 0.69], ["O", 0.8999, 0.3584, 0.954], ["O", 0.1437, 0.5805, 0.6727], ["O", 0.9286, 0.4431, 0.1858], ["O", 0.6817, 0.8802, 0.5771], ["O", 0.7261, 0.3259, 0.1225], ["Ta", 0.2345, 0.6916, 0.7443], ["O", 0.2089, 0.3539, 0.6055], ["O", 0.2808, 0.2879, 0.1324], ["O", 0.9976, 0.4847, 0.4587], ["Al", 0.8411, 0.9878, 0.8766], ["Al", 0.7577, 0.7127, 0.932], ["Al", 0.3202, 0.7166, 0.4486], ["O", 0.5029, 0.0984, 0.0256], ["O", 0.8669, 0.8136, 0.943], ["O", 0.4371, 0.9719, 0.6267], ["Ta", 0.9606, 0.0245, 0.2281], ["O", 0.1203, 0.3329, 0.2984], ["O", 0.369, 0.5644, 0.6578], ["O", 0.3459, 0.6683, 0.0623], ["O", 0.3675, 0.4011, 0.9849], ["Ta", 0.2597, 0.9347, 0.2904]]}, "run_times": ["r²SCAN and HSE06 on the channel's crystal in our DFT code (8 atoms): 26 s on 16 vCPUs (Intel Xeon).", "melt and quench of the insulator on the channel with PET-MAD, 10 runs (227 atoms): 922 to 2,918 s each on 16 vCPUs (AMD EPYC).", "r²SCAN relaxation of the stack in our DFT code, 10 runs (227 atoms): 101 to 297 s each on 16 vCPUs (AMD EPYC, Intel Xeon).", "melt, quench and vibrations of the glass with PET-MAD, on its energy's gradient, 6 runs (112 atoms): 3,404 to 3,529 s each on 4 vCPUs (AMD EPYC).", "r²SCAN relaxation of the glass in our DFT code, 6 runs (112 atoms): 133 to 341 s each on 16 vCPUs (AMD EPYC, Intel Xeon).", "levels of the glass in our DFT code, once with HSE06 and twice with dielectric-dependent PBE0, 6 runs (112 atoms): 190 to 817 s each on 16 vCPUs (AMD EPYC, Intel Xeon)."]}